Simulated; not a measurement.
{"formula": "Co2HfIn", "space_group": "P4/mmm", "property": "optical response and colour of a metal", "method": {"name": "r²SCAN", "program": "dft", "known_error": "In our tests on 21 metals, its reflectance near 633 nm missed the measured one by 4 percentage points in the median, but by 19 to 28 in copper, TiN and AuAl₂, and in an earlier test by 38 in VN."}, "notes": ["The spectrum is that of independent particles, without local fields or spin–orbit coupling. The free electrons' damping isn't calculated, but taken as 0.1 eV. The transitions between bands are smeared by 0.1 eV, and their lifetimes, which would smooth peaks and dips, are left out.", "A reflectance is a flat surface's at normal incidence, and the colour is that of its mirror reflection in daylight. They and ε are means over polarisations. The film is free-standing and has that mean ε, and the sunlight is AM1.5G. The sphere is far smaller than the wavelength, and a value for a range is a mean over photon energy. The dip is the lowest clear local minimum from 390 to 750 nm, and its place is only rough.", "These are the figures of the magnetic order that is given, and can change much with that order. The plasma energy and colour can be far off if the moments are false.", "The lowest plasmon is taken as the first energy at which ε₁ rises through zero with an ε₂ under 2, or under 5 if that zero is sharp. The strongest peak of energy loss can lie far higher. Over 8 eV ε₁ often grazes zero, so the plasmon can be many eV wide, and another zero could have counted. Its energy hasn't been tested against measurement.", "The remaining notes are on the crystal's structure and ground state.", "r²SCAN puts the magnetic metals Cr, Fe and Co too low in energy beside many of their compounds, so one that has been made can seem unstable, most of all where that element is among its competing phases.", "r²SCAN can give a metal moments that are too large, or that the real one lacks, and can choose the wrong order."], "values": {"unscreened_plasma_energy_of_free_electrons_eV": 3.45, "least_unscreened_plasma_energy_over_polarisations_eV": 1.84, "polarisation_of_plasmon_and_onset": "across c", "lowest_plasmon_eV": 12.9, "interband_onset_eV": null, "reflectance_percent": {"450 nm": 51, "550 nm": 50, "633 nm": 49, "650 nm": 48}, "permittivity_at_633_nm": {"ε1": 12, "ε2": 22}, "dip_in_reflectance": {"wavelength_nm": 740, "reflectance_percent": 46}, "interband_ε2": {"0.5 eV": 18, "0.75 eV": 8.2, "1 eV": 10, "1.25 eV": 18, "1.5 eV": 21, "2 eV": 22, "3 eV": 15, "5 eV": 13}, "colour_CIELAB": {"L*": 76, "a*": 0, "b*": -1, "C*": 1}, "sunlight_absorbed_by_an_opaque_piece_percent": 50, "daylight_through_a_10_nm_film_percent": 21, "width_of_hyperbolic_range_eV": 0.21, "absorption_of_a_small_sphere_in_water_um2_per_um3": {"400 to 700 nm": 11, "700 to 1350 nm": 4.5}, "mean_interband_ε2_from_800_to_2500_nm": 14}, "structure": {"cell": {"a": 3.159, "c": 6.28}, "sites": [["Co", "2g", 0, 0, 0.2365], ["Hf", "1c", 0.5, 0.5, 0], ["In", "1d", 0.5, 0.5, 0.5]], "relaxed_in": "r²SCAN", "starting_structure": "a calculated one from the Alexandria database"}, "ground_state": {"method": "r²SCAN", "program": "dft", "energy_above_hull_meV_per_atom": 92, "magnetic_order": "antiferromagnetic"}, "notes_on_the_results": {"notes": ["The free electrons' plasma energy is 3.45 eV (4.0 across c and 1.8 along c). The plasmon is given for light polarised across c, where the crystal conducts best. That polarisation's ε₁ first rises through zero at 0.88 eV, but with an ε₂ of 6.6 that is too damped to count as a plasmon. The lowest zero that is sharp, or has little loss, is the plasmon at 12.90 eV.", "Up to 8 eV, the mean ε₂ of the transitions between bands has a local peak of 22 at 2.0 eV. For light polarised across c, the ε₂ of the transitions between bands is already over 1 at 0.3 eV, the lowest energy that is looked at, so no onset is given. A clear window, in which it stays under 1 just above the plasmon, is looked for only where the plasmon lies under 5 eV.", "At 633 nm, by axis, ε is 12 + 16i across c and 12 + 33i along c. Depending on the polarisation, it reflects 45% across c and 58% along c, a contrast of 13 points.", "Between 0.5 and 5 eV, a small sphere of it in water absorbs with its most prominent peak at 0.85 eV, where its cross-section for each volume is 10 μm² per μm³ and ε is −3.3 + 6.4i for the polarisation that absorbs most. By 5 eV that cross-section has risen further, to 40. The sphere's plasmon needs ε₁ near −3.5 and a small ε₂.", "From 0.61 eV to 0.82 eV the crystal is hyperbolic: ε₁ is negative for one polarisation and positive for another, and in both larger in size than ε₂. The loss matters least at 0.72 eV, where ε is −19 + 8.3i across c and 22 + 17i along c. Its lower end is set by the positive ε₁, and just beyond it ε is 17 + 18i along c. Its upper end is set by the negative ε₁, and just beyond it ε is −5.3 + 6.3i across c.", "The remaining notes are on the crystal's structure and ground state.", "The crystal lies 92 meV per atom above another structure of this formula, one from the Materials Project in space group Fm-3m."]}, "run_times": {"this_property": ["r²SCAN single point with independent-particle optics (8 atoms, 1,734 k-points, 867-point k-mesh for the optics, 143 bands, k·p interpolation between the k-points, spin-polarised): 54 s on 16 vCPUs (AMD EPYC)."]}}